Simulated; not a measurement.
{"formula": "Ir2CuB", "space_group": "Cmcm", "property": "Bader charges", "method": {"name": "r²SCAN, with Bader's analysis of the density", "program": "our DFT code", "known_error": "In our tests on over 100 crystals, our DFT code's and VASP's mean charges of an element differed by 0.01 e in the median, and by about 0.3 e at most, in perchlorates, where our DFT code's match a calculation with all the electrons."}, "notes": ["A Bader charge is not an oxidation state: in a salt it's usually smaller, and in an alloy it also counts how the atoms share the space.", "Our own script averages the atoms' charges, and gives any maximum of the density on a bond between two like atoms of a non-metal or metalloid to those atoms.", "Electrons between the atoms, as in an electride, count as an atom's unless the density has a maximum there.", "The values leave out spin–orbit coupling."], "structure": {"cell": {"a": 2.857, "b": 11.623, "c": 5.69}, "sites": [["Ir", "8f", 0, 0.1473, 0.0052], ["Cu", "4c", 0, 0.5007, 0.25], ["B", "4c", 0, 0.2898, 0.25]], "relaxed_in": "r²SCAN", "starting_structure": "a calculated one from the Alexandria database"}, "values": {"mean_charges_e": {"Ir": -0.3, "Cu": 0.29, "B": 0.31}, "mean_basin_volumes_Å3": {"Ir": 15.7, "Cu": 10.2, "B": 5.7}}, "ground_state": {"method": "r²SCAN", "program": "our DFT code", "energy_above_hull_meV_per_atom": 24, "magnetic_order": "none"}, "run_times": {"this_property": ["Our DFT code, r²SCAN single point with Bader charges (8 atoms, 1,120 k-points): 39 s on 4 vCPUs (AMD EPYC)."]}}